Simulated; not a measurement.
{"title": "On bare rutile TiO₂(110), SiCl₄ converts the oxide: one Ti atom leaves with Cl ligands, and the rest of the reagent stays", "sort": "conversion", "process": "A model of a step in thermal atomic layer etching. Materials and reagents are varied systematically, so this pair needn't be a known or workable etch.", "surface": "bare rutile TiO₂(110). The reacting atom is one of the top Ti atoms, chosen for its low coordination. It starts with 5 O as neighbours.", "notation": "Each energy is that of its equation's right side less the left, so it's negative where energy is released. What isn't in square brackets is a gas.", "series": [{"series": "On oxides, SiCl₄ converts the oxide: a metal atom leaves with Cl ligands, and the rest of the reagent stays", "what_changes": "the surface", "here": "bare rutile TiO₂(110)"}, {"series": "On the (110) face of a rutile dioxide, SiCl₄ converts the oxide: a metal atom leaves with Cl ligands, and the rest of the reagent stays", "what_changes": "the compound", "here": "TiO₂"}, {"series": "On bare rutile TiO₂(110), a reagent converts the oxide: one Ti atom leaves with Cl ligands, and the rest of the reagent stays", "what_changes": "the reagent", "here": "SiCl₄"}, {"series": "On bare rutile TiO₂(110), MCl₄ converts the oxide: one Ti atom leaves with Cl ligands, and the rest of the reagent stays", "what_changes": "the central atom M", "here": "Si"}], "method": {"slab": "The slab was cut from the bulk crystal, with 3 trilayers, of which the lowest is held. Its back has split water, which stands in for the crystal below. For this record DFT relaxed all but the 54 held atoms of the slab's 126 (Ti₃₆H₁₂O₇₈), in a periodic cell of 10.97 by 10.97 Å at 72° (1.15 nm²) that is 30 Å high.", "dft": "Plane-wave PAW DFT in our DFT code, with a cutoff of 570 eV (around which the plane waves fade out), the Γ point alone, Gaussian smearing of 0.02 eV and a dipole correction. Each gas is one molecule in a box, at the same cutoff. Structures were converged on r²SCAN+rVV10's own forces, to 0.03 eV/Å unless a doubt says otherwise, by our optimiser, in which a learned potential only chooses the next point. Each energy is then a single point with a search for lower electronic states, magnetic ones included. The values in HSE06-D3(BJ), rev-vdW-DF2, RPBE and ωB97M-V are such single points on r²SCAN+rVV10's structures, and not those methods' own minima or saddles. RPBE has no dispersion term, so can put a state that dispersion binds, as it does a large adsorbed molecule, far too high.", "search": "Each changed surface was searched with the potential PET-MAD-S 1.6, learned from r²SCAN without spin, with D3(BJ) added, in 432 relaxations from random starts, short hot dynamics, ligands placed anew and hops of anions. Only forms in which every ligand is whole and bonded to some metal atom or the new centre, and no other metal atom has moved by over 1.6 Å, were counted. Those counts include a deeper search, from new starts and with more moves of anions, for the surface with 1 Si in place of its Ti atom. Molecules' shapes and spins were searched with the learned potential OrbMol-v2. DFT relaxed the lowest one or few of each, and its own lowest is given. A lower form may exist."}, "known_errors": ["This sort of step hasn't been checked against measurements on surfaces.", "A search with twice the effort and another seed led DFT to a form of one of the changed surfaces over 0.1 eV lower in 11 of 46 repeated cases (by up to 1.33 eV). Those repeats were made without any deeper search. On halides, slabs with 1.5 to 2.1 times the atoms changed 12 cases' energies by 0.076 eV on average (2.1% of their mean size), and by at most 0.22. VASP, on the same structures and where it found the same total moments, changed 26 cases' energies by 0.035 eV on average (1.3% of their mean size), and by at most 0.18. A finer k-mesh changed 24 cases' energies by 0.007 eV on average (0.2% of their mean size), and by at most 0.08.", "With two or more ligands on the atom, one search alone can miss a far lower form. ", "Molecules and crystals passed our check of the changes between like cases, against measured or tabulated enthalpies, which include the vibrations that these energies lack. r²SCAN+rVV10's mean errors, with their shares of the enthalpies' mean size, were 0.17 eV (5%) for 19 sublimations of halides, 0.10 eV (9%) for 13 gaseous dimers and adducts, 0.31 eV (33%) for 9 gas reactions that each exchange two to four F for Cl (half of it from InF₃ alone) and 0.33 eV (35%) for 4 reactions that form gaseous acetylacetonates. In the first two groups its values mostly lie above the enthalpies. On r²SCAN+rVV10's structures the four shares were 4, 8, 50 and 52% in HSE06-D3(BJ); 11, 10, 39 and 46% in rev-vdW-DF2; 43, 42, 41 and 53% in RPBE; 4, 5, 35 and 24% in ωB97M-V.", "Energies are electronic ones, extrapolated to no smearing, with no zero-point, thermal or entropy terms and no spin–orbit coupling. They hold for this slab and coverage, and the slab's size wasn't varied for this case.", "These are differences between minima. No barrier was calculated, nor any decomposition of the ligands, and each gas is the one written molecule, though some would condense or form larger ones.", "A conversion counts from the free reagent and the bare surface, so it includes the binding of all that stays. The merely adsorbed reagent may lie far lower, so a negative value doesn't show that the oxide is etched."], "doubts": ["Some of these results are doubtful; see the notes after them."], "values": [{"quantity": "energy of the conversion", "definition": "[the starting surface] + SiCl₄ → [the surface with 1 Si in place of its Ti atom] + TiCl₄", "eV": {"r²SCAN+rVV10": -0.17, "HSE06-D3(BJ)": 0.1, "rev-vdW-DF2": -0.3, "RPBE": -0.36, "ωB97M-V": -0.02}, "agreement": "The 4 methods with dispersion disagree on the sign, and span 0.40 eV, at least twice the size of r²SCAN+rVV10's value. RPBE, without dispersion, has the same sign as r²SCAN+rVV10."}], "states": {"about": "All of these are r²SCAN+rVV10's, unless a key names another method. An atom's number is its place in the cell, and a bonded neighbour is any atom within about 1.3 times the sum of the covalent radii. A slab's gap and edges are those of the whole thin slab at its k-points, surface states and underside included, so they aren't the material's own. Where a molecule has no bound empty level, its LUMO is a state of its box. The dipole is the whole cell's, and is positive where its positive end is on top. Numbers differ from state to state. Positions are those of the reacting atom, its ligands and their bonded neighbours, or of the atoms around a vacancy, with the vacuum along +z.", "each": [{"state": "the starting surface", "formula": "Ti₃₆H₁₂O₇₈", "bonded_neighbours_Å": {"Ti98": "O86 1.79, O110 1.94, O109 1.94, O119 1.94, O118 1.94"}, "bonds_that_tie_it_to_the_surface_Å": {"Ti98": [1.79, 1.94, 1.94, 1.94, 1.94]}, "bader_charges_e": {"Ti98": 2.33}, "gap_eV": {"r²SCAN+rVV10": 2.27, "HSE06-D3(BJ)": 3.43}, "band_edges_from_the_vacuum_eV": {"r²SCAN+rVV10": {"highest_filled": -7.53, "lowest_empty": -5.26}, "HSE06-D3(BJ)": {"highest_filled": -8.27, "lowest_empty": -4.84}}, "dipole_e_Å": -0.52, "positions_Å": "O86 2.40 1.74 12.84; Ti98 2.40 1.73 14.64; O109 0.49 1.84 14.97; O110 2.87 3.58 14.97; O118 1.93 -0.13 14.95; O119 4.31 1.62 14.95"}, {"state": "SiCl₄", "formula": "SiCl₄", "bonded_neighbours_Å": {"Si1": "Cl3 2.02, Cl2 2.02, Cl5 2.02, Cl4 2.02"}, "bader_charges_e": {"Si1": 3.03, "Cl5": -0.76}}, {"state": "the surface with 1 Si in place of its Ti atom", "formula": "Ti₃₅SiH₁₂O₇₈", "bonded_neighbours_Å": {"Si126": "O86 1.68, O117 1.77, O118 1.77, O109 1.77, O108 1.77"}, "bonds_that_tie_it_to_the_surface_Å": {"Si126": [1.68, 1.77, 1.77, 1.77, 1.77]}, "bader_charges_e": {"Si126": 3.3}, "gap_eV": {"r²SCAN+rVV10": 2.26, "HSE06-D3(BJ)": 3.42}, "band_edges_from_the_vacuum_eV": {"r²SCAN+rVV10": {"highest_filled": -7.55, "lowest_empty": -5.29}, "HSE06-D3(BJ)": {"highest_filled": -8.3, "lowest_empty": -4.89}}, "dipole_e_Å": -0.54, "positions_Å": "O86 2.39 1.75 12.88; O108 0.66 1.90 14.89; O109 2.76 3.44 14.89; O117 2.02 0.04 14.89; O118 4.13 1.58 14.89; Si126 2.39 1.74 14.56"}, {"state": "TiCl₄", "formula": "TiCl₄", "bonded_neighbours_Å": {"Ti1": "Cl3 2.17, Cl4 2.17, Cl5 2.17, Cl2 2.17"}, "bader_charges_e": {"Ti1": 2.03, "Cl2": -0.51, "Cl3": -0.51, "Cl4": -0.51, "Cl5": -0.51}, "homo_lumo_gap_eV": {"r²SCAN+rVV10": 4.08, "HSE06-D3(BJ)": 5.12}, "positions_Å": "Ti1 8.07 8.01 7.99; Cl2 9.58 6.68 7.18; Cl3 6.42 6.84 8.79; Cl4 8.94 9.21 9.58; Cl5 7.33 9.32 6.42"}]}, "notes_on_the_results": {"doubts": ["Binding on this face swings with the number of layers. On the bare slab, split water is bound about 0.1 eV (8%) more strongly than the mean for six and seven layers, and NH₃ within 2% of it. The slab's highest filled level lies in its lower half, about 0.3 eV inside the upper half's gap."]}, "run_times": ["r²SCAN+rVV10 relaxation in our DFT code, with the learned potential PET-MAD choosing the steps, 2 runs (126 atoms): 57 to 77 s each on 16 vCPUs (AMD EPYC, Intel Xeon).", "r²SCAN+rVV10 single point in our DFT code, with a search for lower electronic states, 2 runs (126 atoms): 87 to 202 s each on 16 vCPUs (AMD EPYC, Intel Xeon).", "search for low forms with the learned potential PET-MAD and D3(BJ), 4 runs (126 to 129 atoms): 2,259 to 6,318 s each on 16 vCPUs (AMD EPYC).", "search for low forms with the learned potential PET-MAD and D3(BJ) (126 atoms): 2,694 s on 32 vCPUs (AMD EPYC).", "rev-vdW-DF2 single point in our DFT code, with a search for lower electronic states, 2 runs (126 atoms): 41 to 84 s each on 16 vCPUs (AMD EPYC, Intel Xeon).", "RPBE single point in our DFT code, with a search for lower electronic states, 2 runs (126 atoms): 26 to 52 s each on 16 vCPUs (AMD EPYC, Intel Xeon).", "HSE06-D3(BJ) single point in our DFT code, with a search for lower electronic states (126 atoms): 19 s on one H200.", "ωB97M-V single point in our DFT code, with a search for lower electronic states (126 atoms): 35 s on one H100.", "search for a molecule's low forms with the learned potential OrbMol-v2, 2 runs (5 atoms): 13 to 16 s each on 8 vCPUs (AMD EPYC).", "r²SCAN+rVV10 relaxation of a molecule in our DFT code, with the learned potential OrbMol-v2 choosing the steps, 2 runs (5 atoms): 15 to 17 s each on 16 vCPUs (AMD EPYC).", "r²SCAN+rVV10 single point of a molecule in our DFT code, with a search for lower electronic states, 2 runs (5 atoms): 31 to 44 s each on 8 vCPUs (AMD EPYC).", "rev-vdW-DF2 single point of a molecule in our DFT code, with a search for lower electronic states, 2 runs (5 atoms): 20 to 27 s each on 8 vCPUs (AMD EPYC).", "RPBE single point of a molecule in our DFT code, with a search for lower electronic states, 2 runs (5 atoms): 10 to 11 s each on 8 vCPUs (AMD EPYC).", "HSE06-D3(BJ) single point of a molecule in our DFT code, with a search for lower electronic states (5 atoms): 25 s on 8 vCPUs (AMD EPYC).", "ωB97M-V single point of a molecule in our DFT code, with a search for lower electronic states (5 atoms): 87 s on 8 vCPUs (AMD EPYC).", "HSE06-D3(BJ) single point in our DFT code, with a search for lower electronic states (126 atoms): 580 s on 16 vCPUs (Intel Xeon).", "ωB97M-V single point in our DFT code, with a search for lower electronic states (126 atoms): 2,868 s on 16 vCPUs (Intel Xeon).", "HSE06-D3(BJ) single point of a molecule in our DFT code, with a search for lower electronic states (5 atoms): 10 s on one H100.", "ωB97M-V single point of a molecule in our DFT code, with a search for lower electronic states (5 atoms): 16 s on one H200."]}